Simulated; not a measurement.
{"formula": "KGaCr2O8", "space_group": "C2/m", "property": "large polarons", "method": {"name": "r²SCAN, by Fröhlich's model and Feynman's solution of it, from the band masses, the Born charges and the vibrations at Γ", "program": "dft", "known_error": "In our tests on six simple semiconductors and halides, the electrons' coupling lay within 20% of the value that follows from measurements in five (listed by Devreese, arXiv:cond-mat/0004497) and was half of it in CuCl (whose measured phonon we took from memory), and holes, edges of d or f bands and compounds of Pb, Bi or Po weren't tested."}, "notes": ["Masses are in electron masses, at the polar phonons' energy from each band edge, and α is the Fröhlich coupling. The model leaves out short-range forces, which can trap a carrier whatever its α.", "Here k is in the reciprocal vectors of the cell that is given.", "The remaining notes are on the crystal's structure and ground state.", "In a chromate or an alkali metal's vanadate, the gap in r²SCAN can be too wide, as four were by 15 to 23% in our tests."], "values": {"electron_frohlich_coupling": 5.58, "electron_polaron_binding_meV": null, "electron_polaron_mass_m_e": null, "hole_frohlich_coupling": 5.48, "hole_polaron_binding_meV": 290, "hole_polaron_mass_m_e": null, "mean_longitudinal_polar_phonon_meV": 50}, "structure": {"cell": {"a": 8.53, "b": 5.441, "c": 7.676, "beta": 95.2}, "sites": [["K", "2a", 0, 0, 0], ["Ga", "2c", 0, 0, 0.5], ["Cr", "4i", 0.3757, 0, 0.7038], ["O", "4i", 0.2288, 0, 0.552], ["O", "4i", 0.3165, 0, 0.8951], ["O", "8j", 0.0162, 0.2485, 0.3181]], "relaxed_in": "r²SCAN", "starting_structure": "a calculated one from the Materials Cloud three-dimensional crystals database, as copied in the data set Massive Atomic Diversity"}, "ground_state": {"method": "r²SCAN", "program": "dft", "energy_above_hull_meV_per_atom": 0, "magnetic_order": "none"}, "notes_on_the_results": {"notes": ["ε∞ is 3.30 and ε₀ is 7.69, and 1/ε∞ − 1/ε₀, as a mean over directions, is 0.170. The longitudinal polar modes that screen most lie between 22 and 128 meV. One mean stands for them only roughly.", "Electrons, at a point near k = (0.99, 0.3, −0.02): the conductivity mass is 3.6, and α uses ⟨√m⟩² = 3.4. Summed over the polar modes, α is 5.58, and with a mean phonon of 49 meV the length √(ħ/2mω) is 4.8 Å. The polaron is bound by 303 meV, and its mass is 22. With the band's anisotropy, the coupling adds to the polaron's mass, to first order, as α = 6.20 would in a round band. By direction and band, the masses run from about 2.4 to 13 or more, so one mass stands for them only roughly. The polaron's binding and mass count as no value, since so strongly coupled a carrier may well trap itself and hop, which a large polaron's model doesn't describe.", "Holes, at the zone-boundary point k = (0, 0, 0.5): the conductivity mass is 2.9, and α uses ⟨√m⟩² = 3.3. Summed over the polar modes, α is 5.48, and with a mean phonon of 49 meV the length √(ħ/2mω) is 4.9 Å. The polaron is bound by 290 meV, and its mass is 25. With the band's anisotropy, the coupling adds to the polaron's mass, to first order, as α = 7.53 would in a round band. By direction and band, the masses run from about 1.2 to 16 or more, so one mass stands for them only roughly. The polaron's mass counts as no value, since at so strong a coupling it rises steeply with any error in α, and the carrier may trap itself.", "Each band within 0.12 eV of an edge is calculated out to 0.4 Å⁻¹ from it, and interpolated smoothly between the calculated directions. The conductivity mass is from the carriers' mean squared speed in those bands, by Boltzmann's weights. Their kT is set to two fifths of the phonons' energy, so that a parabolic band's current would be carried at that energy.", "For the coupling and the range of masses, a band is taken as a parabola in each direction, which understates α and the polaron's mass where it flattens further out. Where it doesn't reach the phonons' energy, the parabola is fitted where it comes nearest to that, and is rough. In the coupling, a split-off band counts by its Boltzmann factor at 300 K, or is left out if it's over 0.04 eV away and flat in some direction. A polaron's mass is the conductivity mass times the factor that Feynman's whole solution gives for the ellipsoid that best fits its band."]}, "run_times": {"this_property": ["r²SCAN DFPT Γ-point phonons, permittivity and Born charges with their ground state (12 atoms, 96 k-points, further k-points of its own for the field's response): 33 s on 16 vCPUs (Intel Xeon).", "r²SCAN single point with band energies, 2 runs (12 atoms, 63 k-points): 8 s (bands at 105 k-points) and 10 s (bands at 393 k-points) on 16 vCPUs (Intel Xeon).", "r²SCAN single point with band energies (12 atoms, 63 k-points, bands at 1 k-point): 9 s on 4 vCPUs (Intel Xeon).", "Together these used 14 vCPU-minutes."]}}